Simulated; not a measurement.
{"formula": "LaPdCu4", "space_group": "P-6m2", "property": "Bader charges", "method": {"name": "r²SCAN, with Bader's analysis of the density", "program": "our DFT code", "known_error": "In our tests on over 100 crystals, our DFT code's and VASP's mean charges of an element differed by 0.01 e in the median, and by about 0.3 e at most, in perchlorates, where our DFT code's match a calculation with all the electrons."}, "notes": ["A Bader charge is not an oxidation state: in a salt it's usually smaller, and in an alloy it also counts how the atoms share the space.", "Our own script averages the atoms' charges, and gives any maximum of the density on a bond between two like atoms of a non-metal or metalloid to those atoms.", "Electrons between the atoms, as in an electride, count as an atom's unless the density has a maximum there."], "caution": "The crystal's structure or ground state is in some doubt; see the notes after the results.", "values": {"mean_charges_e": {"La": 1.52, "Pd": -0.72, "Cu": -0.2}, "mean_basin_volumes_Å3": {"La": 20.9, "Pd": 18.2, "Cu": 14.4}}, "structure": {"cell": {"a": 5.171, "c": 4.176}, "sites": [["La", "1a", 0, 0, 0], ["Pd", "1c", "1/3", "2/3", 0], ["Cu", "1e", "2/3", "1/3", 0], ["Cu", "3k", 0.5039, 0.4961, 0.5]], "relaxed_in": "r²SCAN", "starting_structure": "a calculated one, made by putting other elements into a structure from the Materials Project or the Crystallography Open Database and relaxing it with the learned potential PET-OMat"}, "ground_state": {"method": "r²SCAN", "program": "our DFT code", "energy_above_hull_meV_per_atom": 34, "magnetic_order": "none"}, "notes_on_the_results": {"notes": ["The remaining notes are on the crystal's structure and ground state.", "The crystal lies 34 meV per atom above another structure of this formula, one from our own calculations in space group Cmmm."]}, "run_times": {"this_property": ["Our DFT code, r²SCAN single point with Bader charges (6 atoms, 1,200 k-points): 34 s on 4 vCPUs (AMD EPYC)."]}}